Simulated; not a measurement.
{"property": "XPS core-level shifts at a defect", "host": "germanium", "formula": "Ge", "space_group": "Fd-3m", "defect": "As on a site of Ge next to a vacancy of Ge", "symbol": "As_Ge–v_Ge(-1)", "charge": -1, "series": ["Core-level shifts of As in germanium", "Core-level shifts of the host's atoms around a guest on a site of Ge next to a vacancy of Ge in germanium"], "method": "Every value is calculated by DFT, and not measured, in the plane-wave PAW program VASP 6.6.1. The cell has 216 sites, on the measured lattice (at 298 K, doi:10.1107/S0021889875010965), with one mean-value k-point, a cutoff of 410 eV, a finer grid for the density than usual and the PAW files As_GW and Ge_GW. The Ge that gets a hole has Ge_d_GW instead, whose d shell is in the valence, both with the hole and without, but not in the relaxation or the table of atoms. The start is the lowest state of this charge in an earlier search of many sites, shapes and spins, in r²SCAN and HSE06. Its relaxation is in the meta-GGA r²SCAN, as a closed shell. That state's bonds, charges and core levels are used to choose at most three atoms, within 5.5 Å of the defect. On that structure, r²SCAN, the screened hybrid HSE06 and the GGA PBEsol give each one's binding energy as the difference of two total energies (ΔSCF), without and with a whole core hole. Its electron leaves the cell, the valence electrons relax, and the atoms and the other core electrons are held. The hole has no spin, and there is no spin–orbit coupling. Such an energy holds a constant of the PAW file, so only its shift is given, from a reference in the same supercell. Our own code aligns each cell with the perfect one by its far atoms' core levels, and takes out the potential of a charged defect's images, as Kumagai and Oba's point charges (Phys. Rev. B 89, 195205) in the crystal's calculated static permittivity. Bader charges are from critic2, with the smooth valence density summed in the whole density's basins, so they can differ from all-electron ones. The warm-ups start from neutral atoms' density, which in a charged cell draws a harmless warning from VASP's mixer (BRMIX).", "definitions": "A positive shift is to a higher binding energy. It's that between two peaks of one sample, with one Fermi level, in the limit of few defects. A defect that moves the Fermi level also moves all the peaks together, which isn't counted. A charged defect's own potential is counted, with no screening by free carriers or by a nearby defect of the other sign. The initial-state part is from the Kohn–Sham core level in the ground state, and the screening part is the rest, which is negative where the electrons screen the hole better than at the reference. The final state is the one that an SCF with a closed shell reached, and there are no satellites, widths or intensities. Few atoms lie beside a dilute defect, so a shift doesn't show that its peak could be seen. A small v is a vacancy.", "lab_check": "This method missed its lab check, whose mark was a mean miss of 25%. On 36 shifts of a host's atom with one or two known bonds changed, r²SCAN's mean miss was 0.63 eV, or 56% of the measured shifts' mean size (59% in HSE06 and 52% in PBEsol). Of the 34 that were measured at 0.3 eV or more, it gave 33 the right sign and 1 almost no shift, but it gave the smaller shift of Si–H in silicon the wrong sign. All are lines of O, C, Si, Ge or As, so no metal's line was checked, and none was measured at a lone defect in a bulk crystal. They are of the same bond at a surface, at an interface or in a film, where its strain, screening and charge differ. Our shift was too large in 13 of the 14 where our defect was charged (mostly O–H), and too small in 15 of the 22 where it was neutral. On 6 shifts between two forms of a guest, mostly in heavily doped or implanted samples, r²SCAN's mean miss was 2.55 eV (89%), with every sign right. Most of that miss is from two shifts in SiO₂ between forms of opposite charge, which it made about 2.5 times too large.", "known_error": "In our tests in r²SCAN, a cell about twice as large moved 35 shifts at 16 charged defects by a mean 0.02 eV (1.5% of their mean size) and at most 0.08, and 12 shifts at 6 neutral ones by a mean 0.04 eV (6%) and at most 0.15, at a deep defect in silicon. A cutoff of 600 eV with harder PAW files for the light elements moved 20 shifts by a mean 0.01 eV (0.7%). Like atoms' core levels in the perfect cells differ by up to 0.04 eV, and mostly by under 0.01, so a shift of under 0.1 eV means little. Searching 61 defects again, with three times the random moves, found a lower state at 7 of their 183 stable charges (4%).", "notes": ["In the search for starts, another spin was too close to this closed shell to tell which is lower.", "With one k-point, atoms that should be alike beside a deep defect in silicon can differ in their places and shifts, and the most shifted of them is the one given. This host's narrow gap probably gives it the same error.", "This PAW file for As freezes the shallow 3d shell that holds the hole, which can put its shifts off, above all beside O or F. "], "lines": [{"line": "As 3d", "atom": "As1", "which": "the defect's own As", "neighbours_in_r²SCAN": "3 Ge at 2.48 Å", "Bader_charge_in_r²SCAN_e": -0.32, "against": "the line of As_Ge(+1) in the same crystal", "note": "With the hole in the reference the lowest empty level lies only 0.17 eV in PBEsol above the highest filled one, at this k-point. So some charge may have fallen towards that hole, or another final state may lie close by, and this shift is less sure.", "shift_eV": {"r²SCAN": -1.14, "HSE06": -1.14, "PBEsol": -1.03}, "agreement_between_methods": "The three methods agree on the sign. They span 0.11 eV, or 10% of their mean size.", "parts_in_r²SCAN_eV": {"initial_state": -1.2, "screening": 0.06}, "alignment_and_images_included_in_r²SCAN_eV": -0.35, "reference_sites_in_r²SCAN": [{"neighbours": "4 Ge at 2.49 to 2.50 Å", "Bader_charge_e": -0.42}]}, {"line": "Ge 2p", "atom": "Ge7", "which": "the Ge whose bonds the defect changes most, or one of several such, which is on or near a site of its own, 2.5 Å from the nearest part of the defect", "neighbours_in_r²SCAN": "3 Ge at 2.45 to 2.46 Å and 1 As at 2.48 Å", "Bader_charge_in_r²SCAN_e": 0.09, "against": "the line of Ge in the perfect crystal", "shift_eV": {"r²SCAN": -0.12, "HSE06": -0.11, "PBEsol": -0.12}, "agreement_between_methods": "The three methods agree on the sign. They span 0.01 eV, or 9% of their mean size.", "parts_in_r²SCAN_eV": {"initial_state": -0.11, "screening": -0.01}, "alignment_and_images_included_in_r²SCAN_eV": -0.19, "reference_sites_in_r²SCAN": [{"neighbours": "4 Ge at 2.45 Å", "Bader_charge_e": 0.0}]}, {"line": "Ge 2p", "atom": "Ge2", "which": "of the Ge at and around the defect, the one with the largest initial-state shift, which is on or near a site of its own, 2.0 Å from the nearest part of the defect", "neighbours_in_r²SCAN": "3 Ge at 2.50 to 2.51 Å", "Bader_charge_in_r²SCAN_e": 0.04, "against": "the line of Ge in the perfect crystal", "shift_eV": {"r²SCAN": -0.94, "HSE06": -0.93, "PBEsol": -0.82}, "agreement_between_methods": "The three methods agree on the sign. They span 0.12 eV, or 13% of their mean size.", "parts_in_r²SCAN_eV": {"initial_state": -0.92, "screening": -0.02}, "alignment_and_images_included_in_r²SCAN_eV": -0.19, "reference_sites_in_r²SCAN": [{"neighbours": "4 Ge at 2.45 Å", "Bader_charge_e": 0.0}]}], "structure_in_r²SCAN": {"shape": "One As lies on a 4-fold site of Ge, with 3 Ge at 2.48 Å. A 4-fold site of Ge is empty, 2.23 Å from the As.", "largest_force_eV_per_Å": 0.03, "triplet_above_the_closed_shell_at_this_structure_and_k_point_eV": 0.29, "references": {"As_Ge(+1)": "One As lies on a 4-fold site of Ge, with 4 Ge at 2.49 to 2.50 Å."}, "primitive_cell_Å": ["0.0000 2.8289 -2.8289", "-2.8285 -2.8288 0.0000", "0.0000 2.8289 2.8289"], "supercell_matrix": [[3, 6, 3], [3, 0, 3], [3, 0, -3]], "nearest_image_Å": 17}, "run_times": ["r²SCAN relaxation in VASP, with core levels and a triplet's single point, 2 runs (215 to 216 atoms): 1,334 to 2,123 s each on 16 vCPUs (AMD EPYC).", "r²SCAN relaxation of the perfect cell in VASP, with core levels (216 atoms): 403 s on 16 vCPUs (AMD EPYC).", "r²SCAN single point in VASP, and its Bader charges in critic2, 3 runs (215 to 216 atoms): 732 to 897 s each on 16 vCPUs (AMD EPYC, Intel Xeon).", "r²SCAN single points without a core hole and with each, in VASP, from a semilocal warm-up, 5 runs (215 to 216 atoms): 885 to 1,318 s each on 16 vCPUs (AMD EPYC, Intel Xeon).", "HSE06 single point without a core hole, in VASP, from a semilocal warm-up, 6 runs (215 to 216 atoms): 1,335 to 2,631 s each on 16 vCPUs (AMD EPYC, Intel Xeon).", "HSE06 single point with a core hole, in VASP, from a semilocal warm-up, 5 runs (215 to 216 atoms): 1,995 to 2,455 s each on 16 vCPUs (AMD EPYC).", "PBEsol single points without a core hole and with each, in VASP, from a semilocal warm-up, 5 runs (215 to 216 atoms): 374 to 541 s each on 16 vCPUs (AMD EPYC, Intel Xeon).", "PBEsol single point without a core hole, in VASP, from a semilocal warm-up (216 atoms): 180 s on 16 vCPUs (AMD EPYC)."]}